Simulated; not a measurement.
{"step": "NH3* → NH2* + H*", "covered_by": "tmm*, 2 in the cell, or 2.0 a nm²", "abbreviations": {"tmm": "trimethylenemethane, C4H6"}, "face": "Ru(0001)", "about": "Part of a network of reactions for the thermal atomic layer deposition of Ru on itself. The slab was cut from the crystal at rev-vdW-DF2's lattice (a = 2.711, c = 4.276 Å), and is 6.4 Å thick, with its lowest 50% of atoms held. In rev-vdW-DF2's tests of this slab with Cl, CO and an adatom, a finer k-mesh than the energies' moved an energy of adsorption by up to 0.01 eV (0.5%), a wider cell (where the site was the same) by 0.01 eV (0.6%), and more held layers by 0.07 eV (3.3%), where the percentages are of those energies' mean size.", "method": "Plane-wave PAW DFT in our DFT code. rev-vdW-DF2 made the structures and vibrations, from starts that learned potentials proposed, and r²SCAN+rVV10, optB88-vdW and RPBE are single points on those structures. optB88-vdW is close kin to rev-vdW-DF2, so their agreement shows little. RPBE has no dispersion, so it binds large fragments too weakly, to the slab and to each other. A star marks what is adsorbed. Energies are electronic, with no zero-point energy unless they say so. PET-MAD ran with D3 dispersion. The slab is Ru64, with its lowest 32 atoms held, in a cell of 1.02 nm² by 22.5 Å, with a dipole correction. Its k-mesh is 2×2 shifted for structures and 3×3 shifted for energies, which are extrapolated from a Gaussian smearing of 0.2 eV. Each energy had a search for lower electronic states. rev-vdW-DF2's also tested for a magnet, and the other methods have spin only where it found one. In a bond or a structure the slab's atoms are marked (s) and the layer's (l), and z is from the slab's highest atom under the layer alone. Atoms count as bonded within 1.22 times the sum of their covalent radii plus 0.1 Å, and hollows of different stacking aren't told apart. Wavenumbers are with the slab held still, so by the reduced mass the stretch of a bond to one of its atoms is too low, by up to about half where that atom is much the lighter. The layer is held still too, so the stretch of a heavy atom's bond to one of its light atoms can be several times too low. The layer's copies are spectators, and whatever the equation names is added to them. Every structure has that same count, which stay whole on the slab but are arranged anew, and its energy is taken against the layer alone, as its own search arranged it, which needn't be the lowest way. What is added can squeeze the spectators into the rest of a small cell, which can cost more than on a wide face at this coverage. Only a metal atom that is added, bare or in a complex, may bond to spectators, and not if one of its ligands is their like. Any other bond to one counts as another species, and so as another step. Whether such a layer would form, or last at a process's temperature, isn't tested here. Each reactant and product is at its lowest found, in a cell of its own with the whole layer.", "the_layer_alone_in_rev-vdW-DF2": {"copies_by_their_bonds": {"C to 1 Ru (×3)": 2}}, "search": "The learned potential PET-MAD began 18 scans and 40 guesses with the bonds half made, tried tops in 112 further arrangements of the spectators, and refined the lowest. DFT tried 3 of its lowest paths, and a lower one may exist. Moves between sites, of the spectators too, are taken to be faster than the step.", "known_errors": ["Against 15 barriers of small molecules on Ru, Rh, Ir and NiAl, derived from measurements (three are those of functionals that match molecular beams, one of them RPBE), the mean absolute error was 0.41 eV (46% of the mean size) in rev-vdW-DF2, 0.50 (55%) in r²SCAN+rVV10, 0.35 (39%) in optB88-vdW and 0.16 (18%) in RPBE. On average rev-vdW-DF2 put the 7 from the gas 0.56 eV (77%) too low, the 5 splittings on the surface 0.29 eV (31%) too low and the 3 recombinations 0.28 eV (22%) too high. In rev-vdW-DF2, 29 differences between them of over 0.2 eV (0.87 on average) were 58% off, and 86% had the right sign. So rev-vdW-DF2 missed our pass mark (0.2 eV and 25%, with differences under 50% off and 85% right in sign). RPBE met it. Trends between faces are barely tested. No measured case had a halogen, a precursor or a large ligand, or was on Mo or a silicide.", "That check is of clean faces. Among spectators only two values were checked, water's binding among O on Ru and CO's barrier to burning among O on Rh (with 0.44 of a layer, against the measured 0.5), and the mean absolute error was 0.18 eV (20% of the mean size) in rev-vdW-DF2, 0.33 (37%) in r²SCAN+rVV10, 0.18 (21%) in optB88-vdW and 0.27 (30%) in RPBE. These are too few for a pass.", "A lower arrangement may exist. A fragment that is no step's reactant has seldom had such a start.", "Of 161 random states and tops on covered faces, a search twice as long from another seed found one lower by over 0.1 eV for 29 (18%), by 1.12 eV at most, and only a higher one for 25. It found one for 1 of the 2 that had none.", "In 14 random cases with no spin in the narrower cells, VASP's r²SCAN+rVV10 gave the saddles' heights over their two ends within 0.008 eV of this program's on average (1.0% of their mean size), and 0.04 eV at worst."], "outcome": "The top is a saddle that was converged on DFT's forces, with a negative curvature along its mode. DFT relaxations from its two sides gave the structures before and after it. Those could stop at 0.05 eV/Å, so either may be a shelf and no true minimum.", "top_above_the_reactants_eV": {"covered": {"rev-vdW-DF2": 1.09, "r²SCAN+rVV10": 1.07, "optB88-vdW": 1.15, "RPBE": 1.27, "range": "0.20 eV, 17% of their mean size (0.08 eV without RPBE)"}, "clean": {"rev-vdW-DF2": 1.21, "r²SCAN+rVV10": 1.24, "optB88-vdW": 1.27, "RPBE": 1.36}}, "top_above_the_free_molecule_eV": {"covered": {"rev-vdW-DF2": 0.22, "r²SCAN+rVV10": 0.15, "optB88-vdW": 0.27, "RPBE": 0.95, "range": "0.80 eV, 201% of their mean size (0.12 eV without RPBE)", "signs": "agree"}, "clean": {"rev-vdW-DF2": 0.03, "r²SCAN+rVV10": -0.06, "optB88-vdW": 0.1, "RPBE": 0.72}}, "top_above_the_products_eV": {"covered": {"rev-vdW-DF2": 1.48, "r²SCAN+rVV10": 1.57, "optB88-vdW": 1.47, "RPBE": 1.44, "range": "0.13 eV, 9% of their mean size (0.10 eV without RPBE)"}, "clean": {"rev-vdW-DF2": 1.39, "r²SCAN+rVV10": 1.48, "optB88-vdW": 1.39, "RPBE": 1.38}}, "reaction_energy_eV": {"covered": {"rev-vdW-DF2": -0.39, "r²SCAN+rVV10": -0.5, "optB88-vdW": -0.32, "RPBE": -0.17, "range": "0.33 eV, 96% of their mean size (0.18 eV without RPBE)", "signs": "agree"}, "clean": {"rev-vdW-DF2": -0.18, "r²SCAN+rVV10": -0.24, "optB88-vdW": -0.12, "RPBE": -0.01}}, "rise_of_the_top_from_the_clean_face_eV": {"rev-vdW-DF2": 0.19, "r²SCAN+rVV10": 0.21, "optB88-vdW": 0.17, "RPBE": 0.23, "range": "0.06 eV, 30% of their mean size (0.04 eV without RPBE)", "signs": "agree"}, "rates": {"about": "By transition-state theory, at kT/h over the highest in free energy of the top and the two sides, with no tunnelling, diffusion or count of equivalent paths. Where two fragments meet, a constant is per site, and is to be multiplied by both coverages. The adsorbate's atoms vibrate harmonically on a rigid slab, with imaginary modes and those under 50 cm⁻¹ raised to that, which understates the entropy of what is loosely bound. They leave out the layer's own vibrations and the entropy of its arrangements.", "°C": [200, 300, 400], "forward": {"rev-vdW-DF2_zero_point_change_to_the_top_eV": -0.18, "rev-vdW-DF2_prefactor_over_the_top_at_300_°C_per_s": "2.2e+12", "log10_rate_constant_per_s": {"rev-vdW-DF2": [2.6, 4.4, 5.6], "r²SCAN+rVV10": [2.8, 4.5, 5.7], "optB88-vdW": [2.0, 3.8, 5.1], "RPBE": [0.7, 2.8, 4.2], "range": [2.1, 1.7, 1.5], "range_without_RPBE": [0.8, 0.7, 0.6]}}, "backward": {"rev-vdW-DF2_zero_point_change_to_the_top_eV": -0.02, "rev-vdW-DF2_prefactor_over_the_top_at_300_°C_per_s": "2.1e+13", "log10_rate_constant_per_s": {"rev-vdW-DF2": [-2.2, 0.6, 2.5], "r²SCAN+rVV10": [-3.2, -0.3, 1.8], "optB88-vdW": [-2.2, 0.6, 2.6], "RPBE": [-1.9, 0.9, 2.8], "range": [1.3, 1.2, 1.0], "range_without_RPBE": [1.0, 0.9, 0.8]}}, "from_the_gas": {"about": "Of an ideal gas that is trapped at every collision, and then either leaves or takes this step, on 15 sites a nm². It assumes a free way to where the path begins, which may be a ready hole in the layer, so the real chance may be orders of magnitude lower.", "collisions_per_site_and_s_at_10_Pa": [20000.0, 18000.0, 16000.0], "log10_chance_per_collision_if_the_way_in_is_free": {"rev-vdW-DF2": [-4.5, -4.2, -3.9], "r²SCAN+rVV10": [-3.8, -3.6, -3.4], "optB88-vdW": [-5.1, -4.7, -4.3], "RPBE": [-12.3, -10.6, -9.4], "range": [8.5, 7.0, 6.0], "range_without_RPBE": [1.3, 1.1, 0.9]}}}, "in_rev-vdW-DF2": {"apart": {"NH3*": "N to 1 Ru", "H*": "H to 3 Ru", "NH2*": "N to 2 Ru"}, "along_the_path": {"before": {"eV_against_the_top_on_the_structures_mesh": -1.06, "parting_N1–H4_Å": 1.03, "bonded": "N to 1 Ru"}, "top": {"eV_against_the_top_on_the_structures_mesh": 0.0, "parting_N1–H4_Å": 1.41, "bonded": "N to 2 Ru; H to 1 Ru"}, "after": {"eV_against_the_top_on_the_structures_mesh": -1.43, "parting_N1–H4_Å": 2.95, "bonded": "N to 2 Ru; H to 3 Ru"}}, "at_the_top": {"bonds_to_the_slab_Å": {"N1–Ru(s)": [2.21, 2.22], "H4–Ru(s)": [1.73]}, "own_bonds_Å": {"N1–H2": 1.03, "N1–H3": 1.03}, "bader_charge_e": -0.14, "bader_charges_e": {"N1": -0.98, "H2": 0.37, "H3": 0.37, "H4": 0.1}, "work_function_eV": {"the_layer_alone": 4.29, "with_it": 3.87}, "wavenumbers_cm-1": "1222i 146 214 223 425 584 895 959 1474 1672 3287 3384", "to_the_nearest_spectators_Å": ["H2–C(l) 3.07", "H3–C(l) 3.11"], "structure_Å": "N1 0.00 0.00 1.78; H2 -0.13 -0.84 2.36; H3 -0.12 0.83 2.38; H4 1.41 -0.03 1.76; Ru(s) -1.28 0.05 -0.03; Ru(s) 1.36 0.04 0.04; C(l) -2.80 -2.35 2.15; C(l) -2.79 2.41 2.16"}}, "doubts": ["The barrier to getting through the layer from the gas has no estimate here, and may be what limits this step."], "run_times": ["a search for a fragment's layers with the learned potential PET-MAD (124 atoms): 1,843 s on 16 vCPUs (AMD EPYC).", "anneals by molecular dynamics, and relaxations with a learned potential, and not DFT (84 atoms): 95 s on one shared H100.", "relaxations with a learned potential, and not DFT (84 atoms): 2 s on one shared H100.", "rev-vdW-DF2 relaxation of a slab in our DFT code, 4 runs (84 atoms): 69 to 133 s each on 16 vCPUs (AMD EPYC).", "rev-vdW-DF2 single point on a slab in our DFT code, with a search for lower electronic states, 4 runs (84 to 88 atoms): 44 to 598 s each on 16 vCPUs (AMD EPYC, Intel Xeon).", "a search for a fragment's poses with the learned potential PET-MAD (68 atoms): 71 s on 16 vCPUs (AMD EPYC).", "a search for a step's saddles with the learned potential PET-MAD, 2 runs (68 to 88 atoms): 505 to 889 s each on 16 vCPUs (AMD EPYC).", "a search for a fragment's poses among spectators with the learned potential PET-MAD (88 atoms): 295 s on 16 vCPUs (AMD EPYC).", "rev-vdW-DF2 search for a saddle and its ends in our DFT code, with the learned potential PET-MAD choosing the steps (88 atoms): 1,097 s on 16 vCPUs (Intel Xeon).", "r²SCAN+rVV10 single point on a slab in our DFT code, with a search for lower electronic states, 2 runs (84 to 88 atoms): 140 to 199 s each on 16 vCPUs (AMD EPYC, Intel Xeon).", "optB88-vdW single point on a slab in our DFT code, with a search for lower electronic states, 2 runs (84 to 88 atoms): 50 to 62 s each on 16 vCPUs (AMD EPYC).", "RPBE single point on a slab in our DFT code, with a search for lower electronic states, 2 runs (84 to 88 atoms): 44 to 131 s each on 16 vCPUs (AMD EPYC, Intel Xeon).", "rev-vdW-DF2 force constants of an adsorbate by finite differences in our DFT code (88 atoms): 516 s on 16 vCPUs (Intel Xeon)."]}